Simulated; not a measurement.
{"material": "amorphous SiO₂/largely crystalline HfO₂ with an oxide layer of 75% Ga and 25% Y", "family": "dipole layers between amorphous silica and largely crystalline hafnia", "design": {"dopant": "Ga", "codopant": "Y", "share": 25}, "added_cations_1e14_per_cm2": {"Ga": 5.44, "Y": 1.81}, "method": "Learned potentials made this structure. NEP89 quenched the two films, and PET-MAD relaxed them, and then, with every mass set to 25 u, melted the middle of the stack at 5000 K, held it at 3200 K for 4.5 ps, cooled it to 1400 K in 9 ps and then to 100 K, and relaxed it. r²SCAN at 500 eV (PAW, Γ point, dipole correction) then relaxed it for up to 12 steps, towards 0.12 eV/Å. Atoms tagged 0 stayed where the potentials put them, and those tagged 2 moved as one body. The undoped stacks' and crystalline oxides' values were calculated beforehand in the DFT code, with the same PAW files. A threshold shift is the vacuum step of a blank, which is the same stack with a layer of HfO₂, less this stack's.", "check_against_measurements": "This method missed its check: for six elements, differences between mean shifts were 0.32 V off, where 0.25 was allowed and predicting no change gives 0.44. That supports a large change's direction, and not its size. The other quantities are unchecked. No measured shift was compared for Ga. Measured with Y alone, in other stacks: −0.14 V for 0.1 nm of its oxide, and −0.22 V for 0.7 nm (Zheng et al., IEEE Transactions on Electron Devices, 2022).", "limits": "There is no silicon channel, gate metal or fixed charge, and the layer was put at the interface by hand. The potentials have no explicit long-range electrostatics. PET-MAD's energies favour large dipoles more than r²SCAN's do, so it probably exaggerates differences between layers. The slab's free faces can set its gap. The melt's height is fixed by an assumed volume for each oxide, which the added thickness mostly repeats.", "note": "This is one small glass. Its step scatters from glass to glass by 0.6 to 1.2 V, depending on the layer, so only the mean of many is a prediction. A state's shares are as the DFT code divides it among the atoms, and another division would give other shares.", "zero_of_the_shifts": "The blank only adds HfO₂ to HfO₂, which should shift nothing, yet its vacuum step lies 0.26 ± 0.05 V from that of the stack with no layer, for an unknown cause. So the zero of these shifts is unsure by about that much, and those from the blank were mostly more negative than the measured ones. This layer's mean shift is negative from the blank and positive from the stack with no layer, so the calculation doesn't show which way it moves a threshold.", "threshold_shift_of_all_cells_V": {"mean": -0.03, "standard_error": 0.063, "cells": 128, "mean_from_the_stack_with_no_layer": 0.234}, "r2SCAN": {"vacuum_step_hafnia_less_silica_eV": -1.908, "slab_gap_eV": 3.918, "highest_filled_state_shares": {"Si": 0.03, "O": 0.94, "Hf": 0.0, "Ga": 0.0, "Y": 0.03}, "lowest_empty_state_shares": {"Si": 0.01, "O": 0.46, "Hf": 0.44, "Ga": 0.08, "Y": 0.0}, "threshold_shift_V": -0.009, "largest_force_left_eV_per_angstrom": 0.081, "dopants": {"Ga": {"effective_coordination_number": 4.3, "oxygen_bond_angstrom": 1.887, "share_of_its_oxygens_on_Si": 0.3, "share_of_its_oxygens_on_Hf": 0.7}, "Y": {"effective_coordination_number": 4.76, "oxygen_bond_angstrom": 2.254, "share_of_its_oxygens_on_Si": 0.75, "share_of_its_oxygens_on_Hf": 0.33}}, "Si_O_Si_bridges": 39, "oxygens_on_one_Si": 18, "O_O_bonds": 0}, "structure_from_the_learned_potentials": {"cell_angstrom": [10.5, 10.5, 29.0], "elements": "Si Si O O Si O Si O O O O O Si O O O Si O O O O Si O O Si O O O O O Si O O O O O O Si O O Si O O O Si O O O O O O Si O Si O O O Si O Si Si O Si Si Si Si Si O Si O Si O O O O Hf O Hf O O Hf O O Hf Hf Hf O Hf Hf O Hf O O O O O O O O Hf Hf O O O Hf Hf O Hf O O O O O Hf O O Hf Hf O O O Hf O O O O O Hf O O O Hf Hf O O O O Hf Hf Hf O O O O Ga O O O Y Ga Ga O Ga O Ga O Ga O O O O O Y O", "tags": "11101100101010010100111100111001100011101110011100100000011110100000011022212222111112112111122221212221221222112112221111211121112221221121212111111111111111111111", "positions_angstrom": [[8.373, 0.984, 16.174], [9.711, 4.329, 11.728], [9.319, 7.675, 10.218], [8.092, 8.083, 7.897], [0.13, 2.581, 9.242], [8.408, 7.83, 12.793], [3.524, 4.917, 7.922], [3.116, 3.634, 6.978], [10.35, 1.214, 10.046], [4.098, 6.416, 5.431], [2.45, 8.238, 9.892], [0.769, 2.7, 6.002], [0.778, 0.474, 11.201], [2.774, 8.664, 6.401], [2.64, 6.227, 7.564], [7.605, 1.494, 9.904], [5.498, 5.743, 6.063], [10.493, 3.736, 10.423], [1.29, 6.825, 5.475], [4.812, 10.078, 5.995], [4.498, 9.624, 10.887], [4.698, 3.527, 10.139], [10.4, 5.753, 12.1], [0.175, 9.539, 11.543], [6.309, 0.128, 6.189], [5.06, 5.32, 7.569], [5.426, 8.952, 13.336], [4.26, 3.024, 11.619], [3.488, 4.4, 9.462], [6.863, 2.955, 7.632], [2.055, 2.389, 6.958], [5.145, 2.206, 9.302], [0.899, 1.359, 12.564], [10.346, 6.828, 7.816], [1.585, 2.335, 8.516], [8.13, 5.674, 8.91], [1.901, 7.443, 18.927], [7.569, 0.704, 11.352], [5.188, 2.756, 14.056], [6.619, 6.899, 6.007], [9.862, 5.688, 16.317], [8.921, 5.951, 15.007], [6.911, 6.988, 10.796], [3.594, 10.123, 8.43], [2.75, 7.057, 6.17], [8.143, 4.666, 11.391], [5.936, 4.57, 10.18], [7.502, 9.607, 11.008], [6.418, 1.572, 5.43], [9.166, 7.465, 5.575], [8.718, 0.959, 12.433], [3.431, 10.082, 6.823], [10.021, 4.987, 6.064], [7.791, 7.989, 6.29], [2.642, 0.963, 6.46], [6.151, 4.342, 5.456], [6.517, 0.387, 7.774], [4.241, 9.639, 12.488], [2.848, 8.816, 12.755], [3.174, 9.66, 9.906], [4.881, 1.94, 12.664], [9.66, 3.036, 7.985], [7.24, 5.469, 10.292], [9.029, 7.041, 8.736], [10.364, 6.546, 6.205], [6.956, 3.012, 5.999], [6.589, 1.735, 8.659], [8.534, 3.008, 5.602], [9.867, 3.431, 6.41], [9.525, 3.523, 13.142], [8.017, 8.108, 11.262], [7.341, 9.453, 5.736], [6.031, 7.362, 23.564], [8.423, 9.111, 21.557], [3.223, 0.361, 23.512], [5.529, 7.36, 14.527], [5.702, 2.112, 21.753], [9.84, 0.358, 22.042], [6.03, 0.362, 23.564], [3.174, 9.113, 21.555], [9.939, 1.612, 13.846], [9.317, 1.317, 17.503], [1.95, 4.959, 18.031], [3.234, 1.846, 19.037], [1.386, 3.231, 16.847], [7.174, 9.111, 23.142], [4.334, 7.313, 19.953], [8.93, 2.119, 19.383], [4.589, 7.362, 22.038], [4.588, 8.96, 17.923], [3.223, 9.045, 19.355], [9.277, 6.131, 17.775], [9.522, 7.326, 19.903], [5.702, 5.611, 21.752], [3.173, 2.113, 21.555], [0.781, 0.358, 23.568], [3.173, 5.615, 21.555], [1.73, 9.466, 15.827], [8.471, 3.863, 23.516], [5.816, 3.963, 18.245], [1.926, 5.609, 23.142], [6.03, 3.863, 23.566], [0.451, 9.11, 21.754], [4.331, 0.238, 19.907], [7.176, 5.611, 23.143], [1.926, 2.109, 23.142], [2.794, 4.397, 15.47], [7.175, 2.111, 23.143], [0.781, 3.86, 23.57], [3.222, 3.862, 23.511], [7.541, 3.214, 18.518], [4.155, 3.912, 19.707], [8.423, 2.113, 21.558], [2.722, 6.088, 16.423], [10.207, 4.148, 16.297], [3.223, 7.362, 23.514], [9.838, 7.359, 22.043], [4.59, 3.863, 22.038], [3.304, 2.396, 16.957], [9.557, 4.015, 19.93], [6.961, 8.654, 18.76], [3.142, 5.716, 19.466], [0.451, 5.61, 21.756], [4.309, 5.978, 17.75], [9.47, 0.062, 15.358], [9.901, 0.376, 20.0], [0.45, 2.11, 21.758], [5.955, 0.034, 18.282], [3.529, 7.328, 15.062], [1.274, 2.373, 18.601], [0.782, 7.359, 23.567], [1.927, 9.108, 23.142], [9.839, 3.859, 22.043], [0.809, 7.5, 13.685], [8.472, 7.362, 23.517], [8.472, 0.36, 23.515], [7.468, 0.539, 19.466], [8.681, 9.312, 19.477], [4.59, 0.363, 22.04], [0.64, 0.099, 16.901], [5.701, 9.112, 21.752], [2.191, 0.027, 18.433], [8.423, 5.614, 21.558], [5.212, 1.948, 18.368], [5.865, 7.306, 18.029], [6.315, 7.366, 16.261], [2.256, 0.342, 10.54], [5.805, 4.017, 16.262], [7.258, 4.106, 14.403], [2.115, 8.507, 14.396], [8.511, 5.568, 19.532], [0.871, 1.737, 15.616], [4.28, 3.197, 15.59], [8.225, 2.241, 15.162], [9.67, 6.792, 13.542], [0.719, 6.671, 16.383], [0.159, 7.383, 18.282], [6.737, 5.75, 18.899], [6.06, 5.702, 13.749], [10.049, 9.088, 17.917], [6.969, 0.339, 16.611], [3.962, 0.668, 13.022], [1.095, 7.702, 11.384], [6.258, 1.348, 12.08]]}, "structure_after_r2SCAN": {"cell_angstrom": [10.5, 10.5, 29.0], "elements": "Si Si O O Si O Si O O O O O Si O O O Si O O O O Si O O Si O O O O O Si O O O O O O Si O O Si O O O Si O O O O O O Si O Si O O O Si O Si Si O Si Si Si Si Si O Si O Si O O O O Hf O Hf O O Hf O O Hf Hf Hf O Hf Hf O Hf O O O O O O O O Hf Hf O O O Hf Hf O Hf O O O O O Hf O O Hf Hf O O O Hf O O O O O Hf O O O Hf Hf O O O O Hf Hf Hf O O O O Ga O O O Y Ga Ga O Ga O Ga O Ga O O O O O Y O", "tags": "11101100101010010100111100111001100011101110011100100000011110100000011022212222111112112111122221212221221222112112221111211121112221221121212111111111111111111111", "positions_angstrom": [[8.519, 0.886, 16.018], [9.747, 4.322, 11.681], [9.338, 7.674, 10.208], [8.092, 8.083, 7.897], [0.129, 2.552, 9.217], [8.442, 7.843, 12.787], [3.524, 4.917, 7.922], [3.116, 3.634, 6.978], [10.374, 1.156, 9.981], [4.098, 6.416, 5.431], [2.551, 8.172, 9.869], [0.769, 2.7, 6.002], [0.825, 0.441, 11.127], [2.774, 8.664, 6.401], [2.64, 6.227, 7.564], [7.66, 1.507, 9.855], [5.498, 5.743, 6.063], [10.509, 3.696, 10.397], [1.29, 6.825, 5.475], [4.812, 10.078, 5.995], [4.584, 9.619, 10.826], [4.706, 3.524, 10.128], [10.412, 5.762, 12.006], [0.223, 9.518, 11.513], [6.309, 0.128, 6.189], [5.06, 5.32, 7.569], [5.54, 8.944, 13.248], [4.274, 3.005, 11.602], [3.494, 4.39, 9.458], [6.863, 2.955, 7.632], [2.055, 2.389, 6.958], [5.154, 2.197, 9.307], [0.988, 1.375, 12.449], [10.346, 6.828, 7.816], [1.585, 2.335, 8.516], [8.13, 5.674, 8.91], [2.112, 7.384, 18.731], [7.633, 0.698, 11.287], [5.338, 2.709, 13.957], [6.619, 6.899, 6.007], [10.019, 5.619, 16.167], [9.043, 5.896, 14.896], [6.944, 6.974, 10.819], [3.594, 10.123, 8.43], [2.75, 7.057, 6.17], [8.157, 4.622, 11.385], [5.939, 4.572, 10.19], [7.558, 9.604, 10.962], [6.418, 1.572, 5.43], [9.166, 7.465, 5.575], [8.781, 0.984, 12.357], [3.431, 10.082, 6.823], [10.021, 4.987, 6.064], [7.791, 7.989, 6.29], [2.642, 0.963, 6.46], [6.151, 4.342, 5.456], [6.517, 0.387, 7.774], [4.338, 9.616, 12.425], [2.952, 8.778, 12.664], [3.237, 9.611, 9.889], [4.942, 1.902, 12.592], [9.66, 3.036, 7.985], [7.254, 5.457, 10.296], [9.029, 7.041, 8.736], [10.364, 6.546, 6.205], [6.956, 3.012, 5.999], [6.589, 1.735, 8.659], [8.534, 3.008, 5.602], [9.867, 3.431, 6.41], [9.618, 3.514, 13.094], [8.053, 8.107, 11.248], [7.341, 9.453, 5.736], [6.254, 7.309, 23.389], [8.646, 9.058, 21.382], [3.446, 0.308, 23.337], [5.733, 7.324, 14.394], [5.925, 2.059, 21.578], [10.063, 0.305, 21.867], [6.253, 0.309, 23.389], [3.397, 9.06, 21.38], [10.059, 1.582, 13.748], [9.471, 1.211, 17.342], [2.138, 4.884, 17.885], [3.427, 1.772, 18.858], [1.562, 3.181, 16.674], [7.398, 9.058, 22.967], [4.548, 7.253, 19.783], [9.168, 2.057, 19.206], [4.812, 7.309, 21.862], [4.793, 8.899, 17.76], [3.43, 8.977, 19.184], [9.448, 6.05, 17.629], [9.751, 7.271, 19.737], [5.925, 5.558, 21.577], [3.396, 2.06, 21.38], [1.004, 0.305, 23.393], [3.396, 5.562, 21.38], [1.898, 9.376, 15.744], [8.694, 3.81, 23.341], [6.021, 3.889, 18.098], [2.15, 5.556, 22.967], [6.254, 3.81, 23.391], [0.674, 9.057, 21.579], [4.532, 0.176, 19.74], [7.399, 5.558, 22.968], [2.149, 2.056, 22.967], [2.962, 4.363, 15.327], [7.398, 2.058, 22.968], [1.004, 3.807, 23.395], [3.445, 3.808, 23.336], [7.737, 3.149, 18.413], [4.375, 3.858, 19.551], [8.646, 2.06, 21.383], [2.898, 6.047, 16.28], [10.378, 4.083, 16.13], [3.446, 7.309, 23.338], [10.062, 7.306, 21.868], [4.813, 3.81, 21.863], [3.488, 2.367, 16.824], [9.795, 3.965, 19.754], [7.158, 8.579, 18.638], [3.344, 5.652, 19.295], [0.674, 5.557, 21.581], [4.493, 5.921, 17.585], [9.616, -0.006, 15.181], [10.128, 0.308, 19.826], [0.673, 2.057, 21.582], [6.155, -0.033, 18.144], [3.723, 7.27, 14.929], [1.418, 2.259, 18.397], [1.006, 7.306, 23.392], [2.151, 9.055, 22.966], [10.062, 3.806, 21.868], [0.92, 7.454, 13.601], [8.695, 7.309, 23.342], [8.695, 0.307, 23.34], [7.687, 0.471, 19.302], [8.888, 9.252, 19.302], [4.813, 0.31, 21.864], [0.832, 0.058, 16.79], [5.924, 9.059, 21.577], [2.407, -0.035, 18.274], [8.646, 5.561, 21.382], [5.402, 1.873, 18.197], [6.063, 7.242, 17.887], [6.519, 7.31, 16.125], [2.304, 0.285, 10.502], [6.006, 3.968, 16.129], [7.418, 4.039, 14.216], [2.262, 8.428, 14.3], [8.71, 5.494, 19.363], [1.039, 1.666, 15.477], [4.462, 3.187, 15.471], [8.352, 2.188, 15.071], [9.752, 6.809, 13.465], [0.883, 6.598, 16.236], [0.353, 7.312, 18.103], [6.931, 5.681, 18.76], [6.178, 5.636, 13.637], [10.243, 9.014, 17.739], [7.13, 0.218, 16.452], [4.031, 0.634, 12.976], [1.149, 7.679, 11.313], [6.302, 1.317, 11.985]]}, "run_times": ["melt and quench of 2 cells with the learned potential PET-MAD, 64 runs (164 atoms): 2,656 to 9,174 s each on 4 vCPUs (AMD EPYC, Intel Xeon).", "r²SCAN relaxation, 128 runs (164 atoms): 116 to 869 s each on 16 vCPUs (AMD EPYC, Intel Xeon).", "HSE06 single point, 4 runs (164 atoms): 796 to 1,583 s each on 16 vCPUs (Intel Xeon)."]}